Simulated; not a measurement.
{"formula": "La6Co3Zn", "space_group": "P2_1/m", "property": "electric field gradients and quadrupole couplings", "method": {"name": "r²SCAN", "program": "dft", "known_error": "In our tests on 74 crystals, none a known magnet or with a U, 83 quadrupole couplings lay typically 10% from the measured ones, but small ones can be far off, and in four salts with nearly degenerate d orbitals Fe's Mössbauer splittings were mostly 1.6 to 3 times too large."}, "notes": ["The gradients are for atoms at rest. Vzz is the tensor's principal value of largest size. A coupling is the size of eQVzz/h, for the isotope's tabulated quadrupole moment Q (Stone, IAEA, INDC(NDS)-0833, 2021). A site's number counts its element's sites in the structure's order.", "The gradients are those of the magnetic state, whose order, uneven filling of the orbitals or slight distortion can give a site a gradient or an asymmetry that the structure's symmetry forbids. Where it makes a site's atoms differ, the largest is given. An NQR line leaves out the hyperfine field of that order, which would split it.", "The remaining notes are on the crystal's structure and ground state.", "r²SCAN puts the magnetic metals Cr, Fe and Co too low in energy beside many of their compounds, so one that has been made can seem unstable, most of all where that element is among its competing phases.", "r²SCAN can give a metal moments that are too large, or that the real one lacks, and can choose the wrong order."], "caution": "Some of these results are doubtful; see the notes after them.", "values": {"sites": {"La1": {"Vzz_1e21_V_per_m2": 3.92, "asymmetry": 0.32, "isotope": "139La", "quadrupole_coupling_size_MHz": 19.5, "highest_NQR_line_MHz": 4.14}, "La2": {"Vzz_1e21_V_per_m2": -7.93, "asymmetry": 0.29, "isotope": "139La", "quadrupole_coupling_size_MHz": 39.5, "highest_NQR_line_MHz": 8.38}, "La3": {"Vzz_1e21_V_per_m2": 4.96, "asymmetry": 0.3, "isotope": "139La", "quadrupole_coupling_size_MHz": 24.7, "highest_NQR_line_MHz": 5.24}, "La4": {"Vzz_1e21_V_per_m2": 3.67, "asymmetry": 0.93, "isotope": "139La", "quadrupole_coupling_size_MHz": 18.3, "highest_NQR_line_MHz": 3.56}, "La5": {"Vzz_1e21_V_per_m2": 8.34, "asymmetry": 0.95, "isotope": "139La", "quadrupole_coupling_size_MHz": 41.5, "highest_NQR_line_MHz": 8.04}, "La6": {"Vzz_1e21_V_per_m2": -8.59, "asymmetry": 0.16, "isotope": "139La", "quadrupole_coupling_size_MHz": 42.8, "highest_NQR_line_MHz": 9.14}, "Co1": {"Vzz_1e21_V_per_m2": 8.04, "asymmetry": 0.33, "Vzz_axis": "towards a neighbouring La", "isotope": "59Co", "quadrupole_coupling_size_MHz": 81.7, "highest_NQR_line_MHz": 17.3}, "Co2": {"Vzz_1e21_V_per_m2": -3.5, "asymmetry": 0.18, "Vzz_axis": "at 62° to its shortest bond (to Co)", "isotope": "59Co", "quadrupole_coupling_size_MHz": 35.6, "highest_NQR_line_MHz": 7.6}, "Co3": {"Vzz_1e21_V_per_m2": -6.09, "asymmetry": 0.38, "Vzz_axis": "at 75° to its shortest bond (to La)", "isotope": "59Co", "quadrupole_coupling_size_MHz": 61.9, "highest_NQR_line_MHz": 13.1}, "Zn": {"Vzz_1e21_V_per_m2": 3.1, "asymmetry": 0.85, "isotope": "67Zn", "quadrupole_coupling_size_MHz": 9.15, "highest_NQR_line_MHz": 2.48}}}, "structure": {"cell": {"a": 10.6, "b": 3.88, "c": 14.296, "beta": 108.36}, "sites": [["La", "2e", 0.041, 0.25, 0.1138], ["La", "2e", 0.234, 0.25, 0.8302], ["La", "2e", 0.3082, 0.25, 0.5893], ["La", "2e", 0.3402, 0.25, 0.3251], ["La", "2e", 0.6379, 0.25, 0.9242], ["La", "2e", 0.9647, 0.25, 0.6066], ["Co", "2e", 0.1641, 0.25, 0.9802], ["Co", "2e", 0.5544, 0.25, 0.5179], ["Co", "2e", 0.846, 0.25, 0.3552], ["Zn", "2e", 0.5776, 0.25, 0.2264]], "relaxed_in": "r²SCAN", "starting_structure": "a calculated one from the Alexandria database"}, "ground_state": {"method": "r²SCAN", "program": "dft", "energy_above_hull_meV_per_atom": 115, "magnetic_order": "ferrimagnetic", "kind_of_order_is_decided_in_this_method": false}, "notes_on_the_results": {"notes": ["By Löwdin's projections, Co1's d orbitals hold 7.99 electrons, and dxy + dx²−y² − (dxz + dyz)/2 − dz² is +0.04, with z along the axis of Vzz; Co2's d orbitals hold 7.82 electrons, and dxy + dx²−y² − (dxz + dyz)/2 − dz² is −0.10, with z along the axis of Vzz; Co3's d orbitals hold 8.00 electrons, and dxy + dx²−y² − (dxz + dyz)/2 − dz² is +0.06, with z along the axis of Vzz. These counts move charge from anions to cations, so they compare only between sites with like neighbours, and to about 0.03 electron. A positive imbalance makes Vzz more positive, but uneven p orbitals, which aren't counted, often outweigh it.", "At La1, La2, La3, La4, La5, La6 and Zn, a coarser mesh of k-points may change the gradient by up to a quarter, or by 0.04 × 10²¹ V/m² where it is small.", "Where the asymmetry is near 1, Vzz's sign and axis say little.", "The remaining notes are on the crystal's structure and ground state.", "The magnetic order is undecided, since the lowest states are too close to rank with confidence."]}, "run_times": {"this_property": ["r²SCAN single point with electric field gradients, 2 runs (20 atoms, spin-polarised): 3.7 min (168 k-points) and 8.1 min (360 k-points) on 16 vCPUs (Intel Xeon).", "r²SCAN single point (20 atoms, 180 k-points, spin-polarised): 5.5 min on 16 vCPUs (Intel Xeon).", "Together these used 4.6 vCPU-hours."]}}